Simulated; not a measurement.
{"formula": "Ba5P9", "space_group": "Fdd2", "property": "optical response and colour of a metal", "method": {"name": "r²SCAN+rVV10", "program": "dft", "known_error": "In our tests on 21 metals, its reflectance near 633 nm missed the measured one by 4 percentage points in the median, but by 19 to 28 in copper, TiN and AuAl₂, and in an earlier test by 38 in VN."}, "notes": ["The spectrum is that of independent particles, without local fields or spin–orbit coupling. The free electrons' damping isn't calculated, but taken as 0.1 eV. The transitions between bands are smeared by 0.1 eV, and their lifetimes, which would smooth peaks and dips, are left out.", "A reflectance is a flat surface's at normal incidence, and the colour is that of its mirror reflection in daylight. They and ε are means over polarisations. The film is free-standing and has that mean ε, and the sunlight is AM1.5G. The sphere is far smaller than the wavelength, and a value for a range is a mean over photon energy.", "The lowest plasmon is taken as the first energy at which ε₁ rises through zero with an ε₂ under 2, or under 5 if that zero is sharp. The strongest peak of energy loss can lie far higher. Over 8 eV ε₁ often grazes zero, so the plasmon can be many eV wide, and another zero could have counted. Its energy hasn't been tested against measurement."], "values": {"unscreened_plasma_energy_of_free_electrons_eV": 1.06, "least_unscreened_plasma_energy_over_polarisations_eV": 0.73, "polarisation_of_plasmon_and_onset": "along a", "lowest_plasmon_eV": 12.19, "interband_onset_eV": null, "reflectance_percent": {"450 nm": 32, "550 nm": 31, "633 nm": 27, "650 nm": 27}, "permittivity_at_633_nm": {"ε1": 9.1, "ε2": 3.2}, "interband_ε2": {"0.5 eV": 7.5, "0.75 eV": 2.2, "1 eV": 0.97, "1.25 eV": 3.1, "1.5 eV": 5.0, "2 eV": 3.2, "3 eV": 7.2, "5 eV": 9.1}, "colour_CIELAB": {"L*": 62, "a*": -4, "b*": -3, "C*": 5}, "sunlight_absorbed_by_an_opaque_piece_percent": 71, "daylight_through_a_10_nm_film_percent": 55, "width_of_hyperbolic_range_eV": 0.0, "absorption_of_a_small_sphere_in_water_um2_per_um3": {"400 to 700 nm": 7.4, "700 to 1350 nm": 2.8}, "mean_interband_ε2_from_800_to_2500_nm": 3.0}, "structure": {"cell": {"a": 15.687, "b": 18.969, "c": 10.256}, "sites": [["Ba", "8a", 0, 0, 0], ["Ba", "16b", 0.0125, 0.1828, 0.7677], ["Ba", "16b", 0.0155, 0.1088, 0.3641], ["P", "8a", 0, 0, 0.6165], ["P", "16b", 0.04, 0.3238, 0.5917], ["P", "16b", 0.0979, 0.1754, 0.0594], ["P", "16b", 0.1058, 0.2394, 0.491], ["P", "16b", 0.1145, 0.0284, 0.73]], "relaxed_in": "r²SCAN+rVV10", "starting_structure": "a measured one from the Crystallography Open Database"}, "ground_state": {"method": "r²SCAN+rVV10", "program": "dft", "energy_above_hull_meV_per_atom": 0, "magnetic_order": "none"}, "notes_on_the_results": {"notes": ["The free electrons' plasma energy is 1.06 eV (1.3 along a, 1.1 along b and 0.7 along c). The plasmon is given for light polarised along a, where the crystal conducts best. That polarisation's ε₁ first rises through zero at 0.40 eV, but with an ε₂ of 8.2 that is too damped to count as a plasmon. The lowest zero that is sharp, or has little loss, is the plasmon at 12.19 eV.", "Up to 8 eV, the mean ε₂ of the transitions between bands has local peaks of 5.0 at 1.5 eV and 9.4 at 4.8 eV. For light polarised along a, the ε₂ of the transitions between bands is already over 1 at 0.3 eV, the lowest energy that is looked at, so no onset is given. But it falls under 1 higher up. Counting only energies below 5 eV, it stays there longest from 0.77 eV, and that stretch ends at 0.98 eV. A clear window, in which it stays under 1 just above the plasmon, is looked for only where the plasmon lies under 5 eV.", "At 633 nm, depending on the polarisation, it reflects 30% along a, 25% along b and 26% along c, a contrast of 5 points.", "Between 0.5 and 5 eV, a small sphere of it in water absorbs with its most prominent peak at 0.61 eV, where its cross-section for each volume is 5.5 μm² per μm³ and ε is −0.94 + 5.3i for the polarisation that absorbs most. By 5 eV that cross-section has risen further, to 41. The sphere's plasmon needs ε₁ near −3.5 and a small ε₂.", "From 5.23 eV to 6.54 eV, ε₁ is negative for one polarisation and positive for another, and that is the widest of several such stretches. But to count as hyperbolic it has to be larger in size than ε₂ in both, and no such range is 0.05 eV wide. Within that stretch it comes nearest at 5.84 eV, where ε is −0.82 + 7.7i along a, 0.89 + 8.6i along b and 1.3 + 7.2i along c."]}, "run_times": {"this_property": ["r²SCAN+rVV10 single point with independent-particle optics (28 atoms, 105 k-points, 257 empty bands): 75 min on 16 vCPUs (AMD EPYC)."]}}